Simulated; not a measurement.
{"film": "TiN", "face": "TiN(100)", "precursor": "Ti(C6H6)2", "co_reactants": ["(CH3)2NNH2"], "abbreviations": {"C6H6": "benzene, C6H6"}, "about": "A calculated cycle of thermal atomic layer deposition (ALD), in growth on one face of the film itself, so it says nothing of nucleation on another material. Its values are calculated, and use a measurement only where they say so. The precursor and the process may never have been tried, and volatility wasn't calculated. * marks an adsorbed species, (g) a gas and (s) a solid. Formulas show which atoms are joined, and no multiple bonds.", "caveat": "In rev-vdW-DF2's tests of this slab with Cl, CO and an adatom, a finer k-mesh than the energies' moved an energy of adsorption by up to 0.03 eV (1.4%), a wider cell (where the site was the same) by 0.010 eV (0.5%), and more held layers by 0.12 eV (6.2%), where the percentages are of those energies' mean size. Its low work function can bring the program's warning of density in the vacuum, but 7.5 Å more vacuum moved the energies of NH₃, NH₂ and Br by under 0.001 eV (0.1% of their binding). Vibrations are taken on a rigid slab, so by the reduced mass the stretch of a bond to one of its N, other than H's, can be a quarter or more too low.", "series": ["Thermal ALD on TiN(100) with (CH3)2NNH2, in which the metal's precursor changes", "Thermal ALD on TiN(100) from Ti(C6H6)2, in which the co-reactant changes", "Thermal ALD from Ti(C6H6)2 and (CH3)2NNH2, in which the film or its face changes"], "conditions": "Ti(C6H6)2 at 10 Pa for 2 s, then (CH3)2NNH2 at 100 Pa for 10 s, each followed by 5 s in vacuum.", "method": {"slab": "The slab was cut from the crystal at rev-vdW-DF2's lattice (a = 4.230 Å), and is 6.4 Å thick, with its lowest 50% of atoms held and N and Ti outermost. In rev-vdW-DF2 it had the lowest surface energy of 6 endings with the film's own formula, of 6 low-index faces that aren't polar, each in its smallest cell.", "dft": "Plane-wave PAW DFT in our DFT code. Each adsorbed fragment and each step was calculated alone on a slab about 11 to 14 Å wide. Learned potentials proposed poses and paths, and rev-vdW-DF2 gave the structures and the adsorbates' harmonic vibrations. r²SCAN+rVV10, optB88-vdW and RPBE are single points on those. optB88-vdW is close kin to rev-vdW-DF2, so their agreement shows little. RPBE has no dispersion, and can leave a molecule unbound on those structures, which acts as a false barrier to its landing, so its kinetics means little for bulky precursors.", "network": "The steps were listed by rule: the loss of each ligand, the scissions of small fragments, chosen transfers of H and of ligands, and the ways to volatile products. A step outside that list may be faster. A metal complex or silane that any of our cycles doses is taken only in the pose in which it lands, even where a step makes it on the face. Some have a form that is lower by 0.2 to about 2 eV, so such a step can be far too slow. A larger ligand breaks down only by the one or two routes that a rough search with the learned potential PET-MAD found easiest, and takes H in one order. That choice matters: for one Ru precursor, adding other cycles' carbon fragments cut the growth 7 to 600 times, and the precursor's own deposition thousands of times. On a nitride the metal can also take one NH3, or a fragment of it, which may have fewer H as ligands leave. It keeps that while its other ligands leave in one assumed order. The metal and its N then join a nitride as at a kink, bare or with one adsorbed O, or in the further run with one halogen, and nitrides can grow in every run. No N bridges two adsorbed metal atoms, and the slab's own N can be bonded to, but leaves only by way of the solid. An amine or a hydrazine gives the metal N only by breaking on the face. For crowding, species with only N, H and the metal count as a co-reactant's, whichever reactant brought their N.", "rates": "Harmonic transition-state theory, on the adsorbates' own modes less a saddle's lowest, with those under 50 cm⁻¹ raised to that, and ideal gases with their full entropy. There's no tunnelling, and equivalent paths count once. Diffusion and a molecule's landing in its adsorbed state are assumed to have no barrier. An atom joins or leaves a solid, with no barrier, as a bare adatom. On a flat face a lone one usually lies well above the solid, so the last ligand may leave more easily at a real step or island. A metal atom can also do so with one of the face's O, as at a kink, and in a further run with one halogen. Either can give etching, which may or may not be real. Where DFT's layers of a compound film's own elements, or of Al or Zn, gather into islands, atoms also pass straight between those and the solids, which can speed etching as well as growth, though a step's values are a lone adatom's. Other atoms first have to leave theirs.", "simulation": "Our own mean-field rate equations, with 15 sites a nm² and nothing fitted to measurements, ran from the clean face for up to 100 cycles. Residues can go on building up for thousands, so even a growth that isn't marked as still changing may later fall, or stop. By-products never return, one with a metal, Si or B but no C or H leaves no faster than its vapour pressure in that functional allows (where it isn't also a reactant, and the calculated solids and 100 Pa of O2 can make it up; RPBE's is often many powers of ten above the others', and can give false etching), and the face keeps its structure. In a cycle, residues stay on top and block the face, and a solid that their chemical potentials favour is only noted. The precursor was also run by itself, on the steps that all its cycles on this face share, and once more with its metal's carbides, nitrides, oxides and phosphides free to grow and one atomic layer of the film within reach. Any carbon of its own can also become graphite, with no barrier, in a third such run, and in no other. In those three its own O, and its N except on a nitride, are crowded as its other fragments are. No other solid has a surface of its own, so the model can miss the growth of an oxide that ends a real window. The cycles ended sooner only where they repeated exactly, or were very slow to integrate. Any others are marked as still changing if their deposit varied by over 5% plus 0.005 atoms a nm² in the last 30, unless they swing. A swing's mean can depend on the time steps. The metal and each calculated compound of the film's two elements can grow, with no barrier to nucleation or to mixing, though a bare metal atom reaches a compound only through its pure solid, and one atomic layer of the earlier film can react in each cycle, or in the whole of a reactant's run by itself. Many windows rest on that depth. Bare foreign adatoms that are under 1e-20 a site name no solid, unless the face also holds islands of them, or bare carbon chains.", "crowding": "A fragment's binding weakens as in DFT's layers of it, or of one with the same two or more atoms other than H, and steeply beyond the densest, which a small cell can make too sharp for a large ligand. Any other, and NH3, is raised by the layer's spreading pressure times its van der Waals footprint, and if it's volatile by at most its binding. Any attraction in DFT's layers is left out, unless single atoms gather into islands. A gas with a calculated vapour pressure counts as volatile above 1e-4 Pa, a sharp switch that can itself start or stop the growth. Only this cycle's own layers lend their curves, so another cycle on this face may crowd the same fragment differently. A molecule that may lie on top of the layer takes almost no room, so one that evaporates slowly can pile up past a layer. A metal complex's saddle is raised as its reactants are, and any other by the mean of its two sides. There are no hydrogen bonds between unlike species, so NH3 and H2O are hindered too much. In 5678 of our rev-vdW-DF2 calculations of a fragment or a saddle in a layer of another, made after this rule was chosen, the mean rise was 0.52 eV, and 0.80 eV by this rule, whose mean error was 0.50 eV (77% of the rises' mean size). 40% of those layers were of O, CO, Cl or F, and 75% on pure metals. A full layer can jam, since a step's products need their whole size in it, which can give a false lack of growth. Growth can be very sensitive to those sizes: making one residue 7% smaller cut one cycle's a hundredfold, and giving fragments that differ only in H their own sizes, in place of one, moved some onsets by over 200 K, in several functionals alike. The model also assumes that H crowds only H, that bare metal atoms crowd only each other, that a co-reactant's own O, N, halogen, Si, B, Al or Zn species crowd only each other (but for O beside a halide or oxide precursor), and that all the rest crowd each other. In DFT's layers those groups do crowd each other. The assumption stands in for a real layer's defects and for reactions on top of it, so the groups' amounts can add up to more than a real face holds. One further run has a single group. Where a layer was calculated in two cells, and its lone fragment binds more strongly in the wider one than in the narrower, that gain is left out, as is any smaller repulsion."}, "checks_against_measurements": ["This model missed our pass mark against published processes (70% of each outcome right, and temperatures within 50 K, better than guessing their median and 75% in order). So did an earlier version, whose cases guided its changes. It ran at its own doses, on flat faces, and is fitted to no case, but wasn't built blind to any. Growth counted, self-limited or not, at any temperature that the paper tried, unless one foreign solid stayed favoured. The figures are rev-vdW-DF2's. Its new cases are too few for a pass. Of 6 processes that grew the metal, it grew it in 3, but all of those are just old cases with one more dose. In 6 that grew an oxide or a nitride, it grew no metal, but nothing else either. For 7 precursors, its temperatures of decomposition were a mean 219 K from the published ones (42% of the absolute temperature; +162 K with its sign), or 120 K (23%; +40 K) if their carbon can become graphite, against 85 K for guessing their median. Many of the published ones are only upper bounds, and one is disputed. On the old cases, which are no test of the changes, it grew the metal in 19 of the 24 that did (RPBE in 4, and rev-vdW-DF2 in 2 if every adsorbate crowds every other), and wrongly in 3 of the 11 that didn't. It was off by 78 K (16%; +58 K) in 18 lowest reported temperatures of growth, against 47 K for guessing, and by 267 K (50%; +255 K) in 8 of decomposition, or 126 K (24%; +37 K) with graphite, against 86 K. Temperatures outside 50 to 650 °C count as those ends, and without graphite 9 of the 15 precursors didn't decompose below 650 °C. Most of the processes that grew the metal burn the ligands of Ru, Rh or Ir, and none confirms the model's growth from a chloride, or of a silicide or an aluminide.", "The model also missed our pass mark on published processes for Co, Cu, Ni, Pt, W and four nitrides, with no silicide or aluminide among them. They were listed beforehand, but the model was then changed after runs on closely related cycles, and a few weren't calculated. In rev-vdW-DF2 it grew the metal in 13 of 15 that did (7 if every adsorbate crowds every other, and 4 in RPBE), though two of those were only a Cu precursor's own decomposition. The count stayed at 13 until more of nitrogen's steps were added, which made it 14, but that came after these results had been seen, so the gain is no test. It grew the metal in just 2 of 12 more that had been set aside as poorer tests. It grew a conducting nitride in 2 of 10 that did, and only from 450 °C. Of 28 that gave an oxide, another nitride or nothing, it wrongly grew the conductor in 11 (4 with that crowding), and nothing in 14. With O₂ or O₃ as the only co-reactant, all 12 processes of Co, Cu, Ni and W really gave oxides, but it gave the metal in 7. It was off by a mean 122 K (23% of the absolute temperature; +89 K with its sign) in 11 lowest reported temperatures of growth, most of all on the nitrides, against 79 K for guessing their median. In 11 temperatures of decomposition, many only bounds and none on Cu or Ni, it was off by 264 K (51%; +264 K), or 135 K (26%; +84 K) with graphite, against 66 K. Those figures count as 650 °C the 2 that didn't grow below that, and the 7 that didn't decompose (1 with graphite).", "Against the tabulated enthalpies of 26 whole reactions of 12 precursors (halides, carbonyls and RuO₄), for each molecule of precursor, the mean absolute error was 1.57 eV (47% of the mean size) in rev-vdW-DF2, 1.59 (47%) in r²SCAN+rVV10, 1.94 (57%) in optB88-vdW and 1.76 (52%) in RPBE. Every one was too far uphill in every method, so the methods' spread doesn't show this error. VASP repeated three of them in all but RPBE, and was a further 0.05 to 0.36 eV uphill (2% to 13% of the error). In rev-vdW-DF2, 93 differences between them of over 0.3 eV (5.1 on average) were 15% off, and 95% had the right sign. So rev-vdW-DF2 missed our pass mark (0.5 eV and 15%). For 3 that burn two precursors' ligands, the mean absolute error was 5.53 eV (8.9% of the mean size) in rev-vdW-DF2, 4.46 (7.1%) in r²SCAN+rVV10, 5.67 (9.1%) in optB88-vdW and 4.88 (7.8%) in RPBE. So rev-vdW-DF2 missed our pass mark (the same).", "Against 15 barriers of small molecules on Ru, Rh, Ir and NiAl, derived from measurements (three are those of functionals that match molecular beams, one of them RPBE), the mean absolute error was 0.41 eV (46% of the mean size) in rev-vdW-DF2, 0.50 (55%) in r²SCAN+rVV10, 0.35 (39%) in optB88-vdW and 0.16 (18%) in RPBE. On average rev-vdW-DF2 put the 7 from the gas 0.56 eV (77%) too low, the 5 splittings on the surface 0.29 eV (31%) too low and the 3 recombinations 0.28 eV (22%) too high. In rev-vdW-DF2, 29 differences between them of over 0.2 eV (0.87 on average) were 58% off, and 86% had the right sign. So rev-vdW-DF2 missed our pass mark (0.2 eV and 25%, with differences under 50% off and 85% right in sign). RPBE met it. Trends between faces are barely tested. No measured case had a halogen, a precursor or a large ligand, or was on Mo or a silicide.", "Against 9 binding energies of H, O and small molecules on Ru, Rh and Ir, derived from measurements, the mean absolute error was 0.33 eV (29% of the mean size) in rev-vdW-DF2, 0.49 (43%) in r²SCAN+rVV10, 0.33 (29%) in optB88-vdW and 0.29 (25%) in RPBE. In rev-vdW-DF2, all of them were too strong. RPBE's error is mostly that of NH₃ and two alkanes, which it binds too weakly or not at all. In rev-vdW-DF2, 7 differences between them of over 0.2 eV (0.61 on average) were 25% off, and 100% had the right sign. So rev-vdW-DF2 missed our pass mark (0.2 eV and 25%, with differences under 50% off and 85% right in sign). Trends between faces are barely tested. No measured case had a halogen, a precursor or a large ligand, or was on Mo or a compound."], "this_network": {"fragments": 83, "steps": {"with a saddle": 128, "with no saddle on their lowest proposed path": 1, "with an estimated top": 3}, "layers": 13}, "how_steps_are_given": "Each functional's list is the reaction energy and the barrier (electronic, in eV), and log10 of the rate constant per second at 200, 300 and 400 °C. All are for the bare face, and count from reactants that lie apart, so crowding changes them. A rate is the constant times each reactant's coverage, and a landing's is for one site at its dose's pressure. The bonds and the prefactor are rev-vdW-DF2's, and the prefactor goes with the electronic barrier at 300 °C. The lists of fastest steps rank only scissions, chosen transfers and desorption, and not additions or most other reverse steps, which may be faster.", "cycle": {"simulation": "rev-vdW-DF2's at 375 °C", "outcome": "self-limited growth", "its last cycle's balance for each Ti atom, to two figures, without traces but with side reactions, which an endless supply of gas can make huge": "Ti(C6H6)2(g) + 1e+07 (CH3)2NNH2(g) → TiN(s) + 2 C6H6(g) + 180000 HN(CH3)2(g) + 1e+07 CH3NCH2(g) + 4.3 N2H4(g) + 330 NHNH(g) + 1200 H2(g) + 59000 N2(g) + 1e+07 NH3(g)", "route": "One closed route along that cycle's net flows, for one unit of TiN. Others run beside it, so its net reaction needn't be the balance.", "net": {"reaction": "Ti(C6H6)2(g) + (CH3)2NNH2(g) → TiN(s) + 2 C6H6(g) + HN(CH3)2(g) + 1/2 H2(g)", "electronic energy, and free energy at 200, 300 and 400 °C with each gas at 1 bar, in eV": {"rev-vdW-DF2": [-4.36, -5.41, -5.6, -5.79], "r²SCAN+rVV10": [-4.49, -5.54, -5.73, -5.92], "optB88-vdW": [-4.55, -5.6, -5.79, -5.98], "RPBE": [-4.4, -5.45, -5.64, -5.83]}, "agreement": "The functionals agree on the sign at 300 °C, where they differ by up to 0.19 eV, or 3% of its mean size."}, "doses": [{"dose": "Ti(C6H6)2", "sum": "Ti(C6H6)2(g) → Ti(cyclo[CCHCHCHCHCH])(C6H6)* + 1/2 H2(g)", "steps": [{"step": "Ti(C6H6)2(g) → Ti(C6H6)2*", "rev-vdW-DF2": [-0.93, 0.0, 3.8, 3.7, 3.7], "r²SCAN+rVV10": [-1.15, 0.0, 3.8, 3.7, 3.7], "optB88-vdW": [-1.09, 0.0, 3.8, 3.7, 3.7], "RPBE": [0.44, 0.44, -5.4, -4.4, -3.6]}, {"step": "Ti(C6H6)2* → Ti(cyclo[CCHCHCHCHCH])(C6H6)* + H*", "rev-vdW-DF2": [0.05, 1.03, 2.9, 4.6, 5.8], "r²SCAN+rVV10": [-0.14, 0.95, 3.7, 5.3, 6.4], "optB88-vdW": [-0.15, 0.99, 3.4, 5.0, 6.1], "RPBE": [0.66, 1.0, 3.2, 4.8, 6.0], "bonds_at_the_saddle": "C–H 1.52 Å", "log10_prefactor": 13.6}, {"step": "2 H* → H2*", "times": "1/2", "rev-vdW-DF2": [-0.61, 0.27, 9.3, 9.9, 10.3], "r²SCAN+rVV10": [-0.36, 0.49, 7.0, 8.0, 8.7], "optB88-vdW": [-0.51, 0.43, 7.6, 8.5, 9.1], "RPBE": [-0.54, 0.39, 8.1, 8.9, 9.4], "bonds_at_the_saddle": "H–H 1.19 Å", "log10_prefactor": 12.3}, {"step": "H2* → H2(g)", "times": "1/2", "rev-vdW-DF2": [0.12, 0.12, 13.0, 13.1, 13.1], "r²SCAN+rVV10": [0.17, 0.17, 12.6, 12.7, 12.8], "optB88-vdW": [0.13, 0.13, 13.0, 13.1, 13.1], "RPBE": [-0.07, 0.0, 13.0, 13.1, 13.1], "log10_prefactor": 14.1}]}, {"dose": "(CH3)2NNH2", "sum": "Ti(cyclo[CCHCHCHCHCH])(C6H6)* + (CH3)2NNH2(g) → TiN(s) + 2 C6H6(g) + HN(CH3)2(g)", "steps": [{"step": "Ti(cyclo[CCHCHCHCHCH])(C6H6)* → Ti(C6H6)* + cyclo[CCHCHCHCHCH]*", "rev-vdW-DF2": [1.29, 1.35, -1.4, 1.1, 2.9], "r²SCAN+rVV10": [1.3, 1.32, -1.1, 1.4, 3.1], "optB88-vdW": [1.27, 1.31, -1.0, 1.5, 3.2], "RPBE": [0.44, 0.74, 5.1, 6.5, 7.5], "bonds_at_the_saddle": "Ti–C 4.32 Å", "log10_prefactor": 13.0}, {"step": "(CH3)2NNH2(g) → (CH3)2NNH2*", "rev-vdW-DF2": [-1.15, 0.0, 5.0, 5.0, 4.9], "r²SCAN+rVV10": [-1.3, 0.0, 5.0, 5.0, 4.9], "optB88-vdW": [-1.26, 0.0, 5.0, 5.0, 4.9], "RPBE": [-0.02, 0.0, -0.4, -0.2, 0.0]}, {"step": "(CH3)2NNH2* → N(CH3)2* + NH2*", "rev-vdW-DF2": [-1.31, 0.41, 9.6, 10.3, 10.7], "r²SCAN+rVV10": [-1.6, 0.46, 9.1, 9.8, 10.3], "optB88-vdW": [-1.46, 0.35, 10.2, 10.7, 11.1], "RPBE": [-1.65, 0.43, 9.4, 10.1, 10.5], "bonds_at_the_saddle": "N–N 1.82 Å", "log10_prefactor": 13.8}, {"step": "Ti(C6H6)* + NH2* → Ti(C6H6)(NH2)*", "rev-vdW-DF2": [-1.41, 0.1, 10.8, 10.9, 11.1], "r²SCAN+rVV10": [-1.43, 0.05, 11.4, 11.4, 11.5], "optB88-vdW": [-1.36, 0.13, 10.4, 10.7, 10.9], "RPBE": [-1.07, 0.31, 8.6, 9.1, 9.5], "bonds_at_the_saddle": "Ti–N 3.37 Å", "log10_prefactor": 11.9}, {"step": "Ti(C6H6)(NH2)* → Ti(NH2)* + C6H6*", "rev-vdW-DF2": [1.73, 1.83, -5.8, -2.3, 0.1], "r²SCAN+rVV10": [1.72, 1.8, -5.5, -2.1, 0.3], "optB88-vdW": [1.59, 1.68, -4.2, -1.0, 1.2], "RPBE": [1.61, 1.77, -5.1, -1.8, 0.6], "bonds_at_the_saddle": "Ti–C 3.14 Å", "log10_prefactor": 13.7}, {"step": "Ti(NH2)* → Ti(NH)* + H*", "rev-vdW-DF2": [0.52, 0.82, 5.5, 6.8, 7.7], "r²SCAN+rVV10": [0.59, 0.92, 4.4, 5.9, 6.9], "optB88-vdW": [0.45, 0.86, 5.1, 6.4, 7.4], "RPBE": [0.52, 0.87, 5.0, 6.4, 7.3], "bonds_at_the_saddle": "N–H 1.41 Å", "log10_prefactor": 14.0}, {"step": "Ti(NH)* → TiN* + H*", "rev-vdW-DF2": [0.61, 0.74, 5.1, 6.3, 7.1], "r²SCAN+rVV10": [0.46, 0.75, 5.0, 6.2, 7.1], "optB88-vdW": [0.5, 0.77, 4.9, 6.1, 7.0], "RPBE": [0.54, 0.77, 4.8, 6.0, 6.9], "bonds_at_the_saddle": "N–H 1.45 Å", "log10_prefactor": 12.8}, {"step": "cyclo[CCHCHCHCHCH]* + H* → C6H6*", "rev-vdW-DF2": [-1.14, 0.39, 8.0, 8.8, 9.3], "r²SCAN+rVV10": [-0.93, 0.63, 5.4, 6.7, 7.5], "optB88-vdW": [-1.07, 0.56, 6.2, 7.3, 8.1], "RPBE": [-0.77, 0.53, 6.5, 7.5, 8.3], "bonds_at_the_saddle": "C–H 1.54 Å", "log10_prefactor": 12.2}, {"step": "C6H6* → C6H6(g)", "times": "2", "rev-vdW-DF2": [0.64, 0.64, 9.1, 10.1, 10.8], "r²SCAN+rVV10": [0.78, 0.78, 7.6, 8.9, 9.7], "optB88-vdW": [0.77, 0.77, 7.7, 8.9, 9.8], "RPBE": [-0.36, 0.0, 13.0, 13.1, 13.1], "log10_prefactor": 15.7}, {"step": "N(CH3)2* + H* → HN(CH3)2*", "rev-vdW-DF2": [-0.65, 0.46, 7.0, 8.0, 8.6], "r²SCAN+rVV10": [-0.45, 0.67, 4.9, 6.2, 7.1], "optB88-vdW": [-0.53, 0.62, 5.4, 6.6, 7.4], "RPBE": [-0.55, 0.59, 5.6, 6.8, 7.6], "bonds_at_the_saddle": "N–H 1.53 Å", "log10_prefactor": 12.0}, {"step": "HN(CH3)2* → HN(CH3)2(g)", "rev-vdW-DF2": [1.03, 1.03, 6.9, 8.6, 9.7], "r²SCAN+rVV10": [1.15, 1.15, 5.6, 7.5, 8.8], "optB88-vdW": [1.12, 1.12, 5.9, 7.7, 9.0], "RPBE": [0.19, 0.19, 13.0, 13.1, 13.1], "log10_prefactor": 17.6}, {"step": "TiN* → TiN(s), as at a kink, with no saddle by assumption", "reaction_energy_eV": {"rev-vdW-DF2": -4.02, "r²SCAN+rVV10": -4.18, "optB88-vdW": -3.94, "RPBE": -3.71}}]}]}, "competing_reactions": {"fastest_steps_of_each_reactant_and_ligand": {"Ti(C6H6)2*": [{"step": "Ti(C6H6)2* → Ti(C6H6)2(g)", "rev-vdW-DF2": [0.93, 0.93, 7.5, 9.1, 10.2], "r²SCAN+rVV10": [1.15, 1.15, 5.2, 7.2, 8.6], "optB88-vdW": [1.09, 1.09, 5.9, 7.7, 9.0], "RPBE": [-0.44, 0.0, 13.0, 13.1, 13.1], "log10_prefactor": 17.3}, {"step": "Ti(C6H6)2* → Ti(cyclo[CCHCHCHCHCH])(C6H6)* + H*", "values": "as above"}, {"step": "Ti(C6H6)2* → Ti(C6H6)* + C6H6*", "note": "Its top isn't a converged saddle, but is held where a learned potential's was.", "rev-vdW-DF2": [0.2, -7.4, -3.7, -1.1], "r²SCAN+rVV10": [0.23, 1.98, -7.0, -3.3, -0.7], "optB88-vdW": [0.05, 1.89, -6.1, -2.6, -0.1], "RPBE": [0.34, 1.82, -5.3, -2.0, 0.4], "log10_prefactor": 14.1}], "(CH3)2NNH2*": [{"step": "(CH3)2NNH2* → N(CH3)2* + NH2*", "values": "as above"}, {"step": "(CH3)2NNH2* → (CH3)2NNH2(g)", "rev-vdW-DF2": [1.15, 1.15, 6.5, 8.4, 9.7], "r²SCAN+rVV10": [1.3, 1.3, 4.9, 7.1, 8.6], "optB88-vdW": [1.26, 1.26, 5.3, 7.4, 8.9], "RPBE": [0.02, 0.02, 13.0, 13.1, 13.1], "log10_prefactor": 18.5}, {"step": "(CH3)2NNH2* → CH3N(CH3)NH* + H*", "rev-vdW-DF2": [0.29, 0.7, 6.5, 7.5, 8.2], "r²SCAN+rVV10": [0.08, 0.67, 6.8, 7.8, 8.5], "optB88-vdW": [0.17, 0.72, 6.2, 7.3, 8.0], "RPBE": [0.23, 0.75, 5.8, 7.0, 7.8], "bonds_at_the_saddle": "N–H 1.47 Å", "log10_prefactor": 13.6}], "C6H6*": [{"step": "C6H6* → C6H6(g)", "values": "as above"}, {"step": "C6H6* → cyclo[CCHCHCHCHCH]* + H*", "rev-vdW-DF2": [1.14, 1.53, -2.5, 0.1, 1.9], "r²SCAN+rVV10": [0.93, 1.57, -2.9, -0.2, 1.7], "optB88-vdW": [1.07, 1.63, -3.5, -0.8, 1.2], "RPBE": [0.77, 1.31, -0.1, 2.1, 3.6], "bonds_at_the_saddle": "C–H 1.54 Å", "log10_prefactor": 13.6}]}, "the_precursor_alone": {"about": "One dose and purge of the precursor on the clean face at 400 °C, in rev-vdW-DF2's simulation.", "gases_given_off_less_taken_up_per_nm2": {"Ti(C6H6)2(g)": -0.64, "H2(g)": 0.31, "C6H6(g)": 0.04}, "left_on_each_nm2": {"Ti(cyclo[CCHCHCHCHCH])(C6H6)*": 0.62}, "one_of_its_routes": "Ti(C6H6)2(g) → Ti(cyclo[CCHCHCHCHCH])(C6H6)* + 1/2 H2(g)", "steps": [{"step": "Ti(C6H6)2(g) → Ti(C6H6)2*", "values": "as above"}, {"step": "Ti(C6H6)2* → Ti(cyclo[CCHCHCHCHCH])(C6H6)* + H*", "values": "as above"}, {"step": "2 H* → H2*", "times": "1/2", "values": "as above"}, {"step": "H2* → H2(g)", "times": "1/2", "values": "as above"}]}, "by_thermodynamics": {"about": "Each reactant's most favourable overall reaction by itself or with the film, whatever its rate, among the calculated solids and this network's gases, by rev-vdW-DF2's free energy at 300 °C.", "Ti(C6H6)2": {"reaction": "Ti(C6H6)2(g) → TiC(s) + 8 C(s) + 3 CH4(g)", "electronic energy, and free energy at 200, 300 and 400 °C with each gas at 1 bar, in eV": {"rev-vdW-DF2": [-5.61, -6.75, -6.97, -7.17], "r²SCAN+rVV10": [-5.92, -7.07, -7.28, -7.48], "optB88-vdW": [-5.72, -6.87, -7.08, -7.28], "RPBE": [-4.52, -5.66, -5.88, -6.07]}, "agreement": "The functionals agree on the sign at 300 °C, where they differ by up to 1.40 eV, or 21% of its mean size."}, "(CH3)2NNH2": {"reaction": "(CH3)2NNH2(g) → N2(g) + 2 CH4(g)", "electronic energy, and free energy at 200, 300 and 400 °C with each gas at 1 bar, in eV": {"rev-vdW-DF2": [-1.71, -3.26, -3.54, -3.81], "r²SCAN+rVV10": [-1.76, -3.32, -3.59, -3.87], "optB88-vdW": [-1.83, -3.38, -3.66, -3.94], "RPBE": [-2.3, -3.86, -4.13, -4.41]}, "agreement": "The functionals agree on the sign at 300 °C, where they differ by up to 0.59 eV, or 16% of its mean size."}}, "decomposition_in_the_gas": {"method": "Single points in Gaussian bases in our DFT code, on PBE0-D3(BJ) structures, for the single steps that a search with the learned potential OrbMol-v2 found likeliest. Saddles have transition-state theory's rates, and bonds that break without one a ceiling, from rejoining at every collision. The rates are for 10 Pa of the vapour in 100 Pa of N2, and are forward ones alone, so less is lost where the products rejoin. Surfaces, chains and routes of several steps aren't counted, and can be far faster. Against 5 measured rates of silanes' and aluminium alkyls' eliminations at high pressure, the rates were off by a mean factor of 18.1 in ωB97M-V, 19.8 in PBE0-D3(BJ) and 86.0 in r²SCAN-D4. As free-energy barriers, in ωB97M-V, 8 differences between them of over 0.2 eV (0.68 on average) were 29% off, and 100% had the right sign. So ωB97M-V missed our pass mark (tenfold, with differences under 50% off and 85% right in sign). No transition metal's rate was checked, nor the slowing at low pressure. These rates aren't in the simulation.", "Ti(C6H6)2": {"fastest_at_400_°C": "Ti(C6H6)2 → Ti(C6H6) + C6H6", "doubts": ["Some of these results are doubtful; see the notes after them."], "log10 of a ceiling on the calculated channels' forward rate per second at 200, 300 and 400 °C": {"ωB97M-V": [-10.7, -5.3, -1.5], "PBE0-D3(BJ)": [-13.1, -7.3, -3.2], "r²SCAN-D4": [-14.2, -8.2, -4.0], "ωB97M(2)": [-18.5, -11.7, -7.0], "CCSD(T)": [-18.9, -12.1, -7.3]}, "notes_on_the_results": {"doubts": ["The fastest channel, Ti(C6H6)2 → Ti(C6H6) + C6H6, needs a change of spin, so its real rate may be lower by many powers of ten.", "ωB97M-V's energy of Ti(C6H6)2 → Ti(C6H6) + C6H6 is 75 kJ/mol below CCSD(T)'s 360 (both electronic), so the main value is unsure.", "The energy of Ti(C6H6)2 → Ti(C6H6) + C6H6 by ωB97M(2) lies 39 kJ/mol outside the other functionals' 286 to 318 (all electronic). Either side may be wrong."]}}, "(CH3)2NNH2": {"fastest_at_400_°C": "(CH3)2NNH2 → N(CH3)2 + NH2", "log10 of a ceiling on the calculated channels' forward rate per second at 200, 300 and 400 °C": {"ωB97M-V": [-9.6, -4.9, -1.7], "PBE0-D3(BJ)": [-8.5, -4.0, -1.1], "r²SCAN-D4": [-6.3, -2.5, 0.1], "ωB97M(2)": [-10.2, -5.3, -2.0], "CCSD(T)": [-9.4, -4.7, -1.6]}}}}, "simulated_growth": {"about": "Simulated every 25 °C. Growth is the metal's atoms a nm² in the last cycle, and counts from 0.15. It's unlimited, as in chemical vapour deposition, if it's over 30 or if a dose of the precursor by itself still deposits over a quarter as much after 200 to 1,900 s of it, on the shared steps, which lack any traps or routes that this cycle's add. That deposit may then still be changing, by tenfold or more. What one reactant deposits otherwise is named at about that share, and etching is a net loss of the metal. Such rates assume an endless supply of gas. Self-limited growth needn't be saturated, since the cycle may clear the residues that stop a reactant by itself. A window is where growth is self-limited, the metal's share of the deposit is within 9 at.% of the film's, the precursor doesn't go on depositing with its residues, and no foreign solid is named. One is named only if it's favoured at the end of every dose (in unlimited growth, of the precursor's), among the elements and the incomplete set of compounds, nearly all binary, that were calculated. The face also has to hold over one atom a nm² of each of its foreign elements, even if only in whole ligands, so a solid may be favoured within a window too. Of several, the one that gains most for each of its atoms is named, though another may be more stable. Wherever growth passed those tests as self-limited, up to five cycles were also run with the precursor's dose 100 times as long, and likewise with that of any co-reactant with Al or Zn. The precursor's part of a deposit is its metal, and that co-reactant's is all the rest. Unless that part was then under 4.5 atoms a nm², or under 7.5 times the usual growth, whole runs followed with the dose 10 and 100 times as long, and one that swings gives its mean. A rise from one length to the next is steep if each usual dose's length adds over 0.15 atoms a nm², and over a quarter of the usual growth. Growth doesn't count as self-limited where that part passes 45 atoms a nm² (80 for the precursor on a metal, with a co-reactant of Si or B, or with one of Al or Zn where the precursor alone deposits under 0.15) with or after a steep rise, even if it then levels off. Where the hundredfold dose gave under 45, but over 13.5 and over 22.5 times the usual growth, a dose 1,000 times as long was run too, which counts only if its own rise is steep. All those runs start from the clean face, which a longer dose can poison sooner, so a rise can be missed. The amounts are given up to 400 °C, and not for the further runs. All four functionals put every checked deposition from a halide, a carbonyl or RuO4 too far uphill, by about half of its enthalpy's mean size, so a lack of growth, or etching, may be false even where they agree.", "doubt": "On a nitride the model has only some of the states through which a real cycle may run, and the metal has to lose its halogens and organic ligands before it joins the film. That can decide the outcome, so a lack of growth may be false. Any metal from the precursor by itself grows at this compound face's rates, though it would soon cover the face, so such growth may be false. The precursor's carbon has no sink in the model's main runs, so any that stays shuts the face, and limits the growth by assumption. A lack of deposition by the precursor alone, or a window's upper end, is therefore no sign that it's stable. In the other limit, if its carbon can also become graphite with no barrier, which may be too easy, the precursor alone first goes on depositing at 475 °C in rev-vdW-DF2. Only bare C atoms and chains become graphite, so any other fragments can jam the face, and delay that by over 100 K. ", "rev-vdW-DF2": {"outcomes": {"50 to 300 °C": "no growth of TiN", "325 to 450 °C": "self-limited growth", "475 to 600 °C": "unlimited growth, with solid TiC favoured", "625 °C": "unlimited growth", "650 °C": "unlimited growth; the precursor by itself deposits more if its residues can form TiC"}, "°C": [100, 150, 200, 250, 300, 350, 400], "Ti in a cycle": [0, 0, 0, 0, 0.065, 0.45, 0.6], "N in a cycle": [0, 0, 0, 0, 0.065, 0.45, 0.6], "Ti from the precursor alone, with no sink for its carbon": [0, 0, 0, 0, 0, 0, 0.025], "Ti from the precursor alone, if its residues can form solids, and its carbon graphite, with no barrier": [0, 0, 0, 0, 0, 0, 0.025], "C left in broken ligands by its first dose": [3.9, 4.5, 4.6, 4.7, 4.6, 4.3, 3.8], "at_300_°C_where_the_cycles_give_no_growth": {"left_on_each_nm2": {"Ti(C6H6)(NH2)*": 0.74}, "most_limiting_step": "Ti(C6H6)(NH2)* → Ti(NH2)* + C6H6*, in the dose and purge of (CH3)2NNH2. Its barrier on the bare face is 1.83 eV. Made ten times faster both ways, it raises the growth a few cycles later from 0.065 to 0.14, the most of 40 tried that pile up no residue. Over the last 20 of 200 more cycles the mean growth is 0.14 with that haste, and 0.065 without."}}, "r²SCAN+rVV10": {"outcomes": {"50 to 300 °C": "no growth of TiN", "325 to 500 °C": "self-limited growth, with solid C favoured", "525 to 600 °C": "unlimited growth, with solid TiC favoured", "625 to 650 °C": "unlimited growth, with solid TiC favoured; the precursor by itself deposits more if its residues can form TiC"}, "°C": [100, 150, 200, 250, 300, 350, 400], "Ti in a cycle": [0, 0, 0, 0.0082, 0.076], "N in a cycle": [0, 0, 0, 0.0082, 0.076], "Ti from the precursor alone, with no sink for its carbon": [0, 0, 0, 0, 0, 0, 0], "Ti from the precursor alone, if its residues can form solids, and its carbon graphite, with no barrier": [0, 0, 0, 0, 0, 0, 0], "C left in broken ligands by its first dose": [9.6, 9.6, 9.6, 9.6, 9.6, 9.6, 8.4], "at_300_°C_where_the_cycles_give_no_growth": {"left_on_each_nm2": {"Ti(C6H6)(NH2)*": 0.72}, "most_limiting_step": "Ti(C6H6)(NH2)* → Ti(NH2)* + C6H6*, in the dose and purge of Ti(C6H6)2. Its barrier on the bare face is 1.80 eV. Made ten times faster both ways, it raises the growth a few cycles later from 0.076 to 0.23, the most of 38 tried that pile up no residue. Over the last 20 of 200 more cycles the mean growth is 0.23 with that haste, and 0.076 without."}}, "optB88-vdW": {"°C": [100, 150, 200, 250, 300, 350, 400], "Ti in a cycle": [0, 0, 0, 0.041], "N in a cycle": [0, 0, 0, 0.041], "Ti from the precursor alone, with no sink for its carbon": [0, 0, 0, 0, 0, 0, 0], "Ti from the precursor alone, if its residues can form solids, and its carbon graphite, with no barrier": [0, 0, 0, 0, 0, 0, 0], "C left in broken ligands by its first dose": [9.6, 9.6, 9.6, 9.6, 9.6, 9.1, 8.0], "at_275_°C_where_the_cycles_give_no_growth": {"left_on_each_nm2": {"NH*": 0.95, "Ti(C6H6)(NH2)*": 0.44}, "most_limiting_step": "cyclo[CCHCHCHCHCH]* + H* → C6H6*, in the dose and purge of Ti(C6H6)2. Its barrier on the bare face is 0.56 eV. Made ten times faster both ways, it raises the growth a few cycles later from 0.11 to 0.24, the most of 42 tried that pile up no residue. Over the last 20 of 200 more cycles the mean growth is 0.24 with that haste, and 0.11 without."}}, "RPBE": {"outcomes": {"50 to 650 °C": "no growth of TiN"}, "°C": [100, 150, 200, 250, 300, 350, 400], "Ti in a cycle": [0, 0, 0, 0, 0, 0, 0], "N in a cycle": [0, 0, 0, 0, 0, 0, 0], "Ti from the precursor alone, with no sink for its carbon": [0, 0, 0, 0, 0, 0, 0], "Ti from the precursor alone, if its residues can form solids, and its carbon graphite, with no barrier": [0, 0, 0, 0, 0, 0, 0], "C left in broken ligands by its first dose": [0, 0, 0, 0, 0, 0, 0], "at_400_°C_where_the_cycles_give_no_growth": {"left_on_each_nm2": {}}}, "rev-vdW-DF2, if every adsorbate crowds every other": {"50 to 350 °C": "no growth of TiN", "375 to 450 °C": "self-limited growth", "475 to 575 °C": "unlimited growth, with solid TiC favoured", "600 to 650 °C": "unlimited growth"}}, "one_simulated_cycle": {"about": "Cycle 3 of rev-vdW-DF2's simulation at 375 °C, on each nm². Only the largest amounts are given.", "doses": [{"dose": "Ti(C6H6)2", "gases_given_off_less_taken_up": {"Ti(C6H6)2(g)": -0.68, "H2(g)": 0.34, "C6H6(g)": 0.018}, "left_after_its_purge": {"Ti(cyclo[CCHCHCHCHCH])(C6H6)*": 0.67}, "change_in_solids": {}}, {"dose": "(CH3)2NNH2", "gases_given_off_less_taken_up": {"(CH3)2NNH2(g)": -6100000, "NH3(g)": 6000000, "CH3NCH2(g)": 6000000, "HN(CH3)2(g)": 100000, "N2(g)": 35000, "H2(g)": 740, "NHNH(g)": 190}, "left_after_its_purge": {}, "change_in_solids": {"TiN(s)": 0.59}}]}, "simulated_window_up_to_400_°C": {"rev-vdW-DF2": "325 to 400 °C", "r²SCAN+rVV10": "none", "optB88-vdW": "300 to 400 °C", "RPBE": "none", "agreement": "The functionals disagree on whether there is one.", "rev-vdW-DF2, if every adsorbate crowds every other": "375 to 400 °C", "what the precursor's own deposition leaves of each window if its carbon can also become graphite with no barrier": {"rev-vdW-DF2": "325 to 400 °C", "optB88-vdW": "300 to 400 °C"}, "caveat": "Within rev-vdW-DF2's window, a long dose of the precursor by itself favours solid TiC. It might go on decomposing on that solid, which the model can't show, so a real window may end far lower.", "self-limited growth, without the window's other conditions": {"rev-vdW-DF2": "325 to 400 °C", "r²SCAN+rVV10": "325 to 400 °C", "optB88-vdW": "300 to 400 °C", "RPBE": "none"}}}